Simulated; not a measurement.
{"formula": "Rb2KFeF6", "space_group": "Fm-3m", "property": "phonon spectrum", "method": {"name": "harmonic phonons by finite displacements in r²SCAN+U", "program": "Our DFT code for the forces and phonopy 4.13 for the interpolation, with our own scripts for the force constants and sums", "known_error": "In our tests of r²SCAN, 11 of 136 crystals with a measured structure had an imaginary mode, and in 7 crystals whose lowest mode was at 20i to 73i cm⁻¹, VASP's lay within 9 cm⁻¹ of it."}, "notes": ["The force constants are from frozen waves at 6 distinct wavevectors, on a superlattice that is at least 17 Å across.", "The LO–TO splitting is from Born charges and ε∞ found by perturbation theory in our DFT code with PBEsol+U, on the crystal as relaxed in PBEsol+U, with a U of 3.5 eV on Fe, so the longitudinal modes and the highest frequency are less sure than the rest.", "The optical frequencies at Γ are without the shift of the longitudinal modes.", "The zone's boundary is listed only where a wave doubles the cell.", "The dispersion's lines are in the reciprocal axes of the conventional cell, and run from Γ up to the wave that doubles the primitive cell. A point with * is interpolated, which is least sure for the lowest branches, and can make a real mode imaginary. At ζ = 0 the longitudinal modes have their shift for that direction.", "A negative frequency is an imaginary one.", "The remaining notes are on the crystal's structure and ground state.", "In our tests on five chlorides and bromides, the gap in r²SCAN with a U was up to 1.5 eV too narrow. We have tested no fluoride, whose gap may be several eV too narrow.", "r²SCAN+U can choose the wrong magnetic order, or give one to a crystal that really has none."], "caution": "Some of these results are doubtful; see the notes after them.", "values": {"has_imaginary_modes": true, "most_imaginary_frequency_cm-1": -56, "most_imaginary_at": "Γ", "highest_frequency_cm-1": 542, "optical_frequencies_at_gamma_cm-1": [-56, -56, -56, 61, 61, 61, 64, 64, 64, 129, 129, 129, 177, 177, 177, 234, 234, 234, 273, 273, 273, 398, 398, 478, 478, 478, 539], "highest_longitudinal_frequency_at_gamma_cm-1": 542, "frequencies_at_zone_boundary_cm-1": {"X": [-53, 35, 35, 43, 43, 47, 50, 50, 67, 67, 87, 91, 137, 138, 138, 176, 176, 178, 219, 219, 250, 279, 279, 304, 398, 441, 479, 479, 491, 536], "L": [-41, -25, -25, 53, 53, 54, 54, 58, 68, 85, 85, 122, 123, 142, 142, 176, 176, 183, 226, 226, 250, 262, 262, 283, 404, 404, 475, 475, 539, 542]}, "dispersion_cm-1": {"(ζ, 0, 0)": {"ζ = 0": [-56, -56, -56, 0, 0, 0, 61, 61, 61, 64, 64, 100, 129, 129, 129, 177, 177, 210, 234, 234, 234, 273, 273, 281, 398, 398, 478, 478, 539, 542], "ζ = 1/2": [-55, -33, -33, 29, 29, 55, 56, 56, 67, 67, 68, 127, 133, 133, 133, 176, 176, 181, 226, 226, 242, 276, 276, 285, 398, 412, 479, 479, 528, 538], "ζ = 1": [-53, 35, 35, 43, 43, 47, 50, 50, 67, 67, 87, 91, 137, 138, 138, 176, 176, 178, 219, 219, 250, 279, 279, 304, 398, 441, 479, 479, 491, 536]}, "(ζ, ζ, 0)": {"ζ = 0": [-56, -56, -56, 0, 0, 0, 61, 61, 61, 64, 64, 100, 129, 129, 129, 177, 177, 210, 234, 234, 234, 273, 273, 281, 398, 398, 478, 478, 539, 542], "ζ = 1/2": [-37, -32, -25, 41, 51, 52, 55, 62, 68, 70, 86, 117, 130, 135, 142, 176, 176, 183, 226, 233, 233, 262, 281, 286, 404, 407, 475, 481, 530, 538], "ζ = 1": [-53, 35, 35, 43, 43, 47, 50, 50, 67, 67, 87, 91, 137, 138, 138, 176, 176, 178, 219, 219, 250, 279, 279, 304, 398, 441, 479, 479, 491, 536]}, "(ζ, ζ, ζ)": {"ζ = 0": [-56, -56, -56, 0, 0, 0, 61, 61, 61, 64, 64, 100, 129, 129, 129, 177, 177, 210, 234, 234, 234, 273, 273, 281, 398, 398, 478, 478, 539, 542], "ζ = 1/4*": [-50, -44, -44, 39, 39, 52, 59, 59, 62, 74, 74, 104, 126, 135, 135, 178, 178, 200, 230, 230, 243, 267, 267, 282, 400, 400, 477, 477, 539, 542], "ζ = 1/2": [-41, -25, -25, 53, 53, 54, 54, 58, 68, 85, 85, 122, 123, 142, 142, 176, 176, 183, 226, 226, 250, 262, 262, 283, 404, 404, 475, 475, 539, 542]}}, "density_of_states": {"bin_width_cm-1": 40, "percent_of_modes": [4, 22, 6, 10, 10, 9, 6, 5, 0, 1, 5, 5, 3, 5], "percent_imaginary": 7.9}, "mean_frequency_cm-1": null, "zero_point_energy_meV_per_atom": null, "vibrational_entropy_J_per_K_mol_atoms": null, "isochoric_heat_capacity_J_per_K_mol_atoms": null}, "structure": {"cell": {"a": 8.872}, "sites": [["Rb", "8c", 0.25, 0.25, 0.25], ["K", "4a", 0, 0, 0], ["Fe", "4b", 0.5, 0.5, 0.5], ["F", "24e", 0.2814, 0, 0]], "relaxed_in": "r²SCAN+U (U = 2.5 eV on Fe)", "starting_structure": "a measured one from the Crystallography Open Database"}, "ground_state": {"method": "r²SCAN+U", "program": "our DFT code", "energy_above_hull_meV_per_atom": 0, "magnetic_order": "ferromagnetic", "kind_of_order_is_decided_in_this_method": false}, "notes_on_the_results": {"notes": ["There are imaginary modes at 6 of the 6 wavevectors that were calculated. The lowest calculated mode is 56i cm⁻¹ at Γ. It has 100% of its kinetic energy on F. F moves furthest. So the crystal would distort at 0 K, unless zero-point motion prevents it. Heat can make such a structure stable, which harmonic phonons can't show.", "The sums over the modes don't count as values, since they need every mode to be real. With every imaginary mode, which is 7.9% of all, taken as a real one of the same size, the sums over the zone give a mean frequency of 200 cm⁻¹, a zero-point energy of 37.1 meV per atom, and at 298 K an entropy of 36.6 and a heat capacity of 22.4 J/(K·mol of atoms). The lowest gap in the spectrum runs from 142 to 175 cm⁻¹.", "The forces are those of its calculated ferromagnetic order at 0 K.", "The remaining notes are on the crystal's structure and ground state.", "The magnetic order is undecided, since the lowest states are too close to rank with confidence.", "The gap depends on the order: in r²SCAN+U and on the same k-points, another state, with opposed spins and no net moment, has a gap that is 0.12 eV wider."]}, "run_times": {"this_property": ["Our DFT code, r²SCAN+U single point, 5 runs (10 atoms, 4×4×4 k-mesh, spin-polarised): 10 to 24 s each on 4 vCPUs (AMD EPYC), summing to 1.7 min.", "Our DFT code, r²SCAN+U single point, 20 runs (spin-polarised): from 13 s (20 atoms, 32 k-points) to 34 s (40 atoms, 16 k-points) on 16 vCPUs (AMD EPYC), summing to 8.0 min.", "Our DFT code, PBEsol+U single point, 2 runs (10 atoms, spin-polarised): 6 s (4×4×4 k-mesh) and 8 s (6×6×6 k-mesh) on 4 vCPUs (AMD EPYC).", "Our DFT code, PBEsol+U relaxation (10 atoms, 4×4×4 k-mesh, spin-polarised, 4 steps): 9 s on 4 vCPUs (AMD EPYC).", "Our DFT code, PBEsol+U single point with band energies, 3 runs (10 atoms, 6×6×6 k-mesh, spin-polarised): from 9 s (bands at 11 k-points) to 14 s (bands at 24 k-points) on 4 vCPUs, summing to 35 s.", "Our DFT code, PBEsol+U DFPT permittivity and Born charges with their ground state (10 atoms, 4×4×4 k-mesh, further k-points of its own for the field's response, spin-polarised): 28 s on 4 vCPUs (AMD EPYC).", "phonopy, phonon spectrum and thermal properties from given force constants (10 atoms): 2 s on 4 vCPUs (AMD EPYC).", "phonopy, phonon density of states from given force constants (10 atoms): 3 s on 4 vCPUs (AMD EPYC).", "phonopy, phonon dispersion from given force constants (10 atoms): 2 s on 4 vCPUs (AMD EPYC).", "Together these used 2.3 vCPU-hours."]}}